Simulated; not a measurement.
{"formula": "CsBiCuBr5", "space_group": "C2/c", "property": "orbital make-up of the electronic states", "method": {"name": "r²SCAN+rVV10, with Löwdin's projections of the states", "program": "our DFT code", "known_error": "In our tests on 61 crystals, our DFT code and VASP agreed within 0.05 eV on a centre and 1 point on a share nine times in ten, but another choice of orbitals often changes a share by 10 to 60% of itself, and typically moves a centre by 0.1 eV, or by 0.3 for an early metal's d and 0.7 for a metal's p."}, "notes": ["Our DFT code projects the states on free atoms' orbitals, made orthogonal by Löwdin's method, and our own script averages over energy, so counts and shares are approximate.", "A shell's centre is the mean energy of the middle 80% of its filled states, over all its element's atoms, and its marks are the means around their 10% and 90% points. Its count includes its share of the bonds, so a formally empty shell has one too.", "Energies are from the valence-band top, and states are counted down to −12 eV, or −17 for Cs 5p, Bi 6s, Bi 6p and Br 4p. A shell may have gaps between its marks, so its centre is a mean and needn't be a level. Weight in a distant band can pull a mark far out, and the centre too.", "The shares of the highest filled and the lowest empty state are means over any states that are degenerate with them. Those within 0.3 eV can differ, since a flatter band nearby can outweigh that state.", "The rest of the states lies in shells that aren't named, such as most elements' outer s, or in no orbital, as between the atoms. Most metals' empty p shells aren't projected on, so their neighbours' counts and shares take in part of that weight.", "The empty d shell of Cs isn't projected on, so the other atoms' shares take in part of that weight.", "These states are calculated without spin–orbit coupling, which would split Bi 6p, Br 4p and Cs 5p.", "The remaining notes are on the crystal's structure and ground state.", "r²SCAN binds monovalent Cu in halides too weakly against divalent Cu and the metal, by 0.3 to 0.5 eV for each Cu atom in our tests against measurement. So it makes the real CuCl, CuBr and CuI unstable, and halides with less Cu too stable.", "r²SCAN+rVV10 puts Cu's and Ag's filled d levels too high, so such a compound's gap is typically 1 to 2 eV too narrow, and can close.", "With spin–orbit coupling a gap in r²SCAN+rVV10 is usually too narrow, so it needn't be nearer the real one than the gap without."], "values": {"filled_shells": {"Cs 5p": {"electrons_per_atom": 6.0, "centre_eV": -7.93, "lower_mark_eV": -8.0, "upper_mark_eV": -7.7}, "Bi 6s": {"electrons_per_atom": 2.0, "centre_eV": -10.78, "lower_mark_eV": -13.9, "upper_mark_eV": -4.4}, "Bi 6p": {"electrons_per_atom": 2.0, "centre_eV": null, "lower_mark_eV": null, "upper_mark_eV": -2.3}, "Cu 3d": {"electrons_per_atom": 9.8, "centre_eV": -0.64, "lower_mark_eV": -2.8, "upper_mark_eV": -0.1}, "Br 4p": {"electrons_per_atom": 5.5, "centre_eV": -2.97, "lower_mark_eV": -4.7, "upper_mark_eV": -1.6}}, "shares_within_0.3_eV_of_the_valence_band_top_percent": {"Cu 3d": 75, "Br 4p": 22, "Bi 6p": 1, "the rest": 2}, "shares_within_0.3_eV_of_the_conduction_band_bottom_percent": {"Bi 6p": 63, "Br 4p": 17, "Cu 3d": 2, "the rest": 18}, "shares_of_the_highest_filled_state_percent": {"Cu 3d": 70, "Br 4p": 27, "Bi 6s": 1, "the rest": 2}, "shares_of_the_lowest_empty_state_percent": {"Bi 6p": 64, "Br 4p": 14, "Cu 3d": 1, "the rest": 22}}, "structure": {"cell": {"a": 9.313, "b": 12.527, "c": 10.387, "beta": 111.59}, "sites": [["Cs", "4e", 0, 0.3664, 0.25], ["Bi", "4a", 0, 0, 0], ["Cu", "4e", 0, 0.6934, 0.25], ["Br", "4e", 0, 0.0885, 0.25], ["Br", "8f", 0.112, 0.2091, 0.6095], ["Br", "8f", 0.1934, 0.411, 0.9388]], "relaxed_in": "r²SCAN+rVV10", "starting_structure": "a calculated one from the Alexandria database"}, "ground_state": {"method": "r²SCAN+rVV10", "program": "our DFT code", "energy_above_hull_meV_per_atom": 62, "magnetic_order": "none"}, "notes_on_the_results": {"notes": ["Part of Bi 6p lies far down, among the s bands, which pull its lower mark down to −13.4 eV, and can pull its centre too, which comes out at −5.24 eV, so neither is given as a value.", "The highest energy at which Cs 5p holds most of the states is −7.87 eV, and the next band begins 2.15 eV above that."]}, "run_times": {"this_property": ["Our DFT code, r²SCAN+rVV10 single point with density of states (16 atoms, 48 k-points, 384-point k-mesh for the density of states): 59 s on 16 vCPUs (Intel Xeon)."]}}